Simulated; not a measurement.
{"formula": "V2O5", "space_group": "C2/m", "property": "Raman spectrum", "method": {"name": "harmonic modes at Γ, from force constants by displacements in r²SCAN+rVV10, and Born charges and Raman tensors by perturbation theory in r²SCAN, with Placzek's formula for a powder's areas at 532 nm and 300 K, off resonance", "program": "The DFT code, with our own scripts for the modes, their symmetries and their areas", "known_error": "In our tests on 40 insulators, half of 110 measured Raman lines were met within 1.4%, and nine in ten within 7%; the line of largest area was the one that is measured strongest in 8 of 10 crystals (whose spectra we took from memory), and no efficiency was set against a measured one."}, "notes": ["Strongest means of largest area. Widths aren't calculated, and a narrow line may stand taller.", "Only a few kinds of bond are examined in naming a mode's motion, so it may also stretch others.", "The remaining notes are on the crystal's structure and ground state.", "The gap in r²SCAN+rVV10 is typically 20 to 30% too narrow, by our tests."], "caution": "Some of these results are doubtful; see the notes after them.", "values": {"lines_allowed_by_symmetry": 9, "strongest_line_cm-1": 156, "strongest_line_percent_of_area": 31, "strongest_line_efficiency_1e-9_per_cm_per_sr": 2200, "total_efficiency_1e-9_per_cm_per_sr": 7200, "lines": [{"frequency_cm-1": 156, "symmetry": "Bg", "area_percent_of_strongest": 100, "kinetic_energy_and_motion": "V 69%, O 31%"}, {"frequency_cm-1": 183, "symmetry": "Ag", "area_percent_of_strongest": 9, "kinetic_energy_and_motion": "O 54%, V 46%"}, {"frequency_cm-1": 268, "symmetry": "Ag", "area_percent_of_strongest": 9, "kinetic_energy_and_motion": "O 88%"}, {"frequency_cm-1": 296, "symmetry": "Bg", "area_percent_of_strongest": 38, "kinetic_energy_and_motion": "O 72%, V 28%"}, {"frequency_cm-1": 338, "symmetry": "Ag", "area_percent_of_strongest": 12, "kinetic_energy_and_motion": "O 73%, V 27%"}, {"frequency_cm-1": 480, "symmetry": "Ag", "area_percent_of_strongest": 26, "kinetic_energy_and_motion": "V 66%, O 34%"}, {"frequency_cm-1": 535, "symmetry": "Ag", "area_percent_of_strongest": 9, "kinetic_energy_and_motion": "O 74%, V 26%"}, {"frequency_cm-1": 707, "symmetry": "Bg", "area_percent_of_strongest": 54, "kinetic_energy_and_motion": "O 97%; stretches V–O"}, {"frequency_cm-1": 1035, "symmetry": "Ag", "area_percent_of_strongest": 66, "kinetic_energy_and_motion": "O 76%, V 24%; stretches V–O"}], "optical_modes_by_where_symmetry_allows_them": {"Raman": "6Ag + 3Bg", "infrared": "3Au + 6Bu"}, "mean_electronic_permittivity": 5.29}, "measured": ["Measured on V2O5 (Pmmn): electronic permittivity 4."], "structure": {"cell": {"a": 11.509, "b": 3.539, "c": 4.241, "beta": 90.38}, "sites": [["V", "4i", 0.1483, 0, 0.1091], ["O", "2a", 0, 0, 0], ["O", "4i", 0.1467, 0, 0.4811], ["O", "4i", 0.3186, 0, 0.9988]], "relaxed_in": "r²SCAN+rVV10", "starting_structure": "a calculated one from the Materials Project"}, "ground_state": {"method": "r²SCAN+rVV10", "program": "dft", "energy_above_hull_meV_per_atom": 15, "magnetic_order": "none"}, "notes_on_the_results": {"notes": ["The line at 1035 cm⁻¹ is 66% as strong as the strongest, so the calculation's error could make them change places.", "In the vibration at 156 cm⁻¹, with the largest move of an atom taken as 0.1 Å, the first-order changes of length include −0.05 to +0.05 Å for V–O (1.58 to 1.87 Å long, and changing most at 1.87).", "With a least direct gap of only 2.06 eV in r²SCAN+rVV10, the Raman strengths are rough, and in our test a gap of 1.2 eV gave ZnO the wrong strongest line. They grow fast as a gap narrows, so any error in the gap shows in them, and a laser of 2.33 eV that is near the real gap, or above it, gives other strengths, by resonance.", "A separate calculation of its harmonic spectrum, by frozen waves, found no imaginary mode at its own wavevectors.", "The remaining notes are on the crystal's structure and ground state.", "The crystal's relaxation began in space group P-1 with 14 atoms in the primitive cell, and ended within 0.03 Å of the higher symmetry of space group C2/m.", "The crystal lies 15 meV per atom above another structure of this formula, one from our own calculations in space group P4/n."]}, "run_times": {"this_property": ["r²SCAN+rVV10 finite-difference Γ-point phonons with their ground state (7 atoms, 200 k-points): 24 s on 16 vCPUs (AMD EPYC).", "r²SCAN DFPT permittivity and Born charges with their ground state (7 atoms, 200 k-points, further k-points of its own for the field's response): 8 s on 16 vCPUs (AMD EPYC).", "r²SCAN DFPT Raman tensors and χ⁽²⁾ with their ground state (7 atoms, 294 k-points, further k-points of its own for the field's response): 23 s on 16 vCPUs (AMD EPYC).", "Together these used 15 vCPU-minutes."]}}